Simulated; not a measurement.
{"formula": "C24H26Cl2CoN4O16", "space_group": "P-1", "property": "magnetic ground state among collinear orders", "method": {"name": "r²SCAN+rVV10", "program": "dft", "known_error": "On insulators without a U in our tests, it told rightly whether a magnet has a net moment or is an antiferromagnet in 124 of 135, missed measured ordered moments by 0.4 μB on average, and gave an order to 9 of 22 that really have none. Its competing phases and elements may have used any of our builds. Put on one zero, their energies agreed within 0.13 meV per atom in nine of ten, but about one magnetic run in fifty ended in another state."}, "notes": ["The moments are spins alone, and a site's is that within a sphere whose radius is about 0.4 of its atom's shortest bond.", "A label such as O1 counts that element's sites, in the structure's order.", "Without a U, the gap in r²SCAN+rVV10 of a compound with moments on an open d shell can be several times too narrow."], "caution": "Some of these results are doubtful; see the notes after them.", "structure": {"cell": {"a": 8.527, "b": 8.547, "c": 10.936, "alpha": 84.38, "beta": 84.36, "gamma": 61.09}, "sites": [["N", "2i", 0.064, 0.3232, 0.9827], ["N", "2i", 0.0914, 0.9729, 0.2645], ["H", "2i", 0.0836, 0.5629, 0.6535], ["H", "2i", 0.1439, 0.6659, 0.897], ["H", "2i", 0.1744, 0.295, 0.4768], ["H", "2i", 0.1848, 0.0194, 0.7392], ["H", "2i", 0.2139, 0.0985, 0.1596], ["H", "2i", 0.2722, 0.2593, 0.7678], ["H", "2i", 0.3444, 0.6219, 0.6062], ["H", "2i", 0.3151, 0.6905, 0.0704], ["H", "2i", 0.3696, 0.3915, 0.8056], ["H", "2i", 0.3647, 0.7981, 0.9635], ["H", "2i", 0.4077, 0.1907, 0.8935], ["H", "2i", 0.4827, 0.7782, 0.478], ["H", "2i", 0.4659, 0.9905, 0.2995], ["Co", "1a", 0, 0, 0], ["C", "2i", 0.0876, 0.6473, 0.5739], ["C", "2i", 0.0852, 0.8664, 0.3667], ["C", "2i", 0.0828, 0.5885, 0.9417], ["C", "2i", 0.0642, 0.1638, 0.603], ["C", "2i", 0.0594, 0.2736, 0.5002], ["C", "2i", 0.1505, 0.4103, 0.9238], ["C", "2i", 0.2316, 0.6783, 0.5481], ["C", "2i", 0.2327, 0.7899, 0.4444], ["C", "2i", 0.2231, 0.0151, 0.2422], ["C", "2i", 0.3095, 0.3086, 0.8424], ["C", "2i", 0.3725, 0.8337, 0.4178], ["C", "2i", 0.3644, 0.9491, 0.3196], ["O", "2i", 0.0411, 0.9625, 0.8137], ["O", "2i", 0.1276, 0.154, 0.9645], ["O", "2i", 0.1717, 0.4728, 0.2165], ["O", "2i", 0.2116, 0.0856, 0.668], ["O", "2i", 0.265, 0.7986, 0.0158], ["O", "2i", 0.4263, 0.3045, 0.3342], ["O", "2i", 0.4328, 0.2335, 0.1291], ["O", "2i", 0.4354, 0.5001, 0.1687], ["Cl", "2i", 0.3649, 0.3781, 0.2137]], "relaxed_in": "r²SCAN+rVV10", "starting_structure": "a measured one from the Crystallography Open Database"}, "values": {"magnetic_order": "ferromagnetic", "kind_of_order_is_decided_in_this_method": false, "net_moment_μB_per_formula_unit": 3.0, "magnetisation_T": 0.05, "site_moments_μB": {"Co": 2.57, "O1": 0.04, "O2": 0.03}}, "ground_state": {"method": "r²SCAN+rVV10", "program": "dft", "energy_above_hull_meV_per_atom": 508}, "notes_on_the_results": {"notes": ["The crystal's relaxation moved far from the starting structure.", "Its volume ends 6% smaller than in the measured structure from which it began. The calculation leaves out thermal and zero-point expansion.", "The magnetic order is undecided, since the lowest states are too close to rank with confidence. One of them has opposed spins and no net moment, and the values are for another. The spins lie 8.5 Å or more apart and hardly couple, so they would be paramagnetic at all but the lowest temperatures.", "This is the lowest state found from nine collinear starts. With the full k-points, and relaxed only where that promised a gain, the best other state, in which the share of Co–Co pairs that are opposed is none at 8.53 Å, none at 8.55 Å and all at 10.94 Å, lies within 0.1 meV per Co of it.", "Other spin states of Co were relaxed from the one that is given, of a net 3 μB per Co, with any net moment held. They kept its symmetry, so another distortion could lower them. The state of 1 μB lies 579 meV per Co higher."]}}